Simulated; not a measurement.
{"formula": "Cu2TaGe", "space_group": "P4/mmm", "property": "plasma frequency and Fermi velocity", "method": {"name": "r²SCAN", "program": "The DFT code and BoltzTraP2 26.3.1", "known_error": "In our tests on 28 metals, its plasma frequencies missed the measured ones by 13% in the median and were mostly too high, most of all in the magnets Fe and FeSn, at 1.7 and 2.6 times the measured."}, "notes": ["BoltzTraP2 interpolated the bands from 330 irreducible k-points. The sums over the Fermi surface are at 300 K, without spin–orbit coupling. The plasma frequency is Drude's, unscreened. All electrons are taken to have one mean free path λ, which isn't calculated. Correlations that make electrons heavier are left out."], "structure": {"cell": {"a": 3.743, "c": 3.982}, "sites": [["Cu", "2e", 0, 0.5, 0.5], ["Ta", "1a", 0, 0, 0], ["Ge", "1c", 0.5, 0.5, 0]], "relaxed_in": "r²SCAN", "starting_structure": "a calculated one from the Alexandria database"}, "values": {"plasma_frequency_eV": 4.77, "rms_fermi_velocity_1e5_m_per_s": 6.06, "resistivity_times_mean_free_path_1e-16_ohm_m2": 13.6, "lowest_plasma_frequency_eV": 3.75, "highest_plasma_frequency_eV": 5.2, "resistivity_times_mean_free_path_along_best_axis_1e-16_ohm_m2": 11.4, "resistivity_times_mean_free_path_along_worst_axis_1e-16_ohm_m2": 22.6}, "ground_state": {"method": "r²SCAN", "program": "dft", "energy_above_hull_meV_per_atom": 120, "magnetic_order": "none"}, "notes_on_the_results": {"notes": ["The plasma frequency is 5.20 eV in the ab plane and 3.75 along c, with a root mean square of 4.77. On their own k-mesh, these sums have 0.33 states per eV and atom at the Fermi level.", "The resistivity times λ is 11.4 × 10⁻¹⁶ Ω m² in the ab plane and 22.6 along c, with a harmonic mean of 13.6."]}, "run_times": {"this_property": ["r²SCAN single point with band energies, 3 runs (4 atoms, 768 k-points): from 7 s (bands at 135 k-points) to 9 s (bands at 320 k-points) on 4 vCPUs (Intel Xeon), summing to 25 s.", "BoltzTraP2, band interpolation and Boltzmann transport, 2 runs (4 atoms, 3 bands): 11 s (135 irreducible k-points) and 13 s (330 irreducible k-points) on 4 vCPUs (AMD EPYC).", "Together these used 3.3 vCPU-minutes."]}}